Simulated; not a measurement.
{"film": "amorphous In–Ga–Zn oxide (In:Ga:Zn = 1:2:1)", "defect": "one added H", "series": "Added H atoms in amorphous In–Ga–Zn oxide (In:Ga:Zn = 1:2:1), from site to site", "method": "Plane-wave PAW DFT in our DFT code, at the one k-point (¼, ¼, ¼) and at the film's own fixed lattice. r²SCAN found the structures, with the middle of a smooth cutoff at 330 eV in the searches and then at 540 eV. HSE06, DD-PBE0 and HISS are single points at those structures, at 510 eV. DD-PBE0 has 1/ε∞ = 0.287 of exact exchange, by the film's calculated ε∞, and HISS is a double range-separated hybrid. An even number of electrons was relaxed without spin, and then tested for a lower magnetic state in r²SCAN, but in the hybrids only at saddles with a narrow gap. \"HSE06, relaxed\" is no single point, but has each structure converged again in HSE06. At each charge DFT relaxed starting structures about the site, and for a full shell that stayed there a learned potential proposed more. The lowest form at the site was taken, which needn't be the lowest in the cell. Where hops were searched, it then settled, step by step, into any lower minimum that it reaches with its electrons kept, either over less than 0.2 eV or, if that minimum is no hop away, by a way no higher than its lowest hop. Values are for the settled form unless they say otherwise. H was searched throughout one sphere, of radius 3.5 Å about an O, so its forms lie at different places. At +1 it's a hydroxyl. At −1 it was searched as H⁻ on metal, and separately as a hydroxyl beside two electrons that metals trap within 4.2 Å of the H, and a level takes the lower of those in each method unless it says otherwise. That second search mostly began by drawing two metals together as the O between them made way. It had no learned potential, hops or settling, so how fast its form arises is unknown, and charge 0 wasn't started from it. A hop moves an O or H by over 1.5 Å to another site, or changes what an H is bonded to. It keeps any trapped electrons at every minimum and saddle on its way, and in r²SCAN has a barrier back of at least 0.15 eV. Its barrier is r²SCAN's highest saddle over the start, with no zero-point energy or correction for images. Where it has several, those within 0.1 eV of that one were tested too, and some lower ones, as where its prefactor is large. Its rate adds the waiting time over any of them that lengthens the wait by a quarter or more in some method. An untested one may still be the slowest. A rate is along that one way, and counts no time in any minimum but the start. A hop's end may fall further. A single hop may be undone, so these aren't the activation energies of diffusion. Climbing-image nudged elastic bands (NEBs) ran towards the likeliest neighbouring minima. A saddle was sought at each hump, and any that converged was relaxed down both sides, until saddles, or NEBs with no hump, joined the two ends, or a few rounds had run. The lowest hops found are given, with each sort of end in turn. Rates are from harmonic transition-state theory with quantum modes and no thermal expansion, times Skodje and Truhlar's tunnelling factor for a parabolic barrier. A prefactor is one saddle's rate divided by exp(−barrier/kT), so it includes the zero-point energy, which the barrier leaves out. Every method's rate has r²SCAN's prefactor, in which any other mode within 15 cm⁻¹ of zero counts as 15. The modes are the whole cell's, at the lower cutoff. Structures and charges are r²SCAN's. In, Ga and Zn count as bonded to O within 2.65, 2.35 and 2.5 Å, and to H within 2.45, 2.2 and 2.25. A bond to O is broken or made if it passes that by 0.15 Å on both sides. Coordinates are in Å from the O, the vacant site, the H or the middle of two H.", "film's_making": "The film is modelled by 8 cubic, periodic and stoichiometric cells of 171 atoms, with no surface and no hydrogen of their own. A learned potential cooled each from a melt, at 10 K/ps from 1,900 to 700 K, at no pressure. r²SCAN relaxed the cells to zero pressure, though a cube keeps a shear stress of about 1 GPa, and aged them: it put a vacancy (neutral, and +2) or a proton at each O, or a hydride beside each metal atom, relaxed, undid that and relaxed again, and kept any form that was over 0.04 eV lower with no O–O or metal–metal bond. A wider search can still find lower ones. A sputtered or ALD film isn't made so, and its structure may differ.", "known_errors": "At 34 sites r²SCAN's search was repeated with twice the effort and another seed. Of their 50 lowest barriers, 37 stayed within 0.05 eV. The rest moved by a median of 24%, and three several-fold, mostly as the defect began in another form. At the full cutoff and with opposite finite differences, 12 hops' r²SCAN prefactors moved by 0.08 of a decade (root mean square; 20%), but the harmonic approximation itself wasn't tested. Converged again in cells eight times as large, in r²SCAN at the lower cutoff, 61 barriers moved by 0.10 eV (root mean square; 12% of their mean), and most where the defect rearranges the film widely. Nine more had saddles whose filled level lay over r²SCAN's conduction edge or within 0.3 eV of it, and at least four of those ionised. Even with their electrons kept at the defect, the nine fell by 25% on average (17% in HSE06 at those structures), and two by over 75%. At the same structures, 31 r²SCAN barriers differed in VASP by 0.05 eV (root mean square; 6%). Against the RPA at the same structures, 36 barriers of defects with H were on average 12% lower in r²SCAN, and 7 to 8% in HSE06 and DD-PBE0, while HISS's scattered by 12%. For 24 of bare vacancies, the root mean square difference was 5% in HSE06 and DD-PBE0, 10% in r²SCAN and 14% in HISS. ", "lab_check": "We found no measurement of single hops in a film, or of H⁻'s, so only H⁺'s long-range diffusion was tested. For H⁺ in crystalline In₂O₃, HSE06's diffusivity at 450 °C was 6 times the measured one, within our bar of 30 times, but its activation energy was 44% (0.21 eV) too high, which misses our bar of 25%. In amorphous InGaZnO₄, HSE06's diffusivity (a geometric mean of eight cells) was off from four measured ones by a factor of 12 (from the logarithms' root mean square), within the bar of 30, being about 12 times too low at 100 °C and 19 times too high at 400. Its activation energy was 54% (0.44 eV) over the slope through those four, which misses the bar of 25%, and the other methods' were 46 to 68% over. The search was widened after the first comparison, in which HSE06 had a factor of 14 and 61%. The four are from one study, by way of a later paper's figure, of films rich in H whose ratio we took to be 1:1:1, and don't lie on one line: deuterium's slope up to 200 °C is 0.89 eV, and H's from 300 °C is 1.29. In crystalline ZnO, where we set no bar as measured slopes disagree, HSE06's diffusivity at 300 °C was about 85 times two measured ones, which traps may lower. Models of films' anneals and transistors' drift that were built on like calculations have missed their tests against measurements.", "cell": {"atoms": "In18 Ga36 Zn18 O99", "side_Å": 12.83, "film's_density_g/cm³": 5.66}, "site": "cell 3, site 106, an O that was chosen at random, apart from its cell's others", "charges": [{"charge": "+1", "start": {"hydrogen_is": "a hydroxyl", "hydrogen": [{"nearest_O_Å": 0.977, "next_O_Å": 1.9, "between_those_O_Å": 2.84, "nearest_O's_metals": "In at 2.21 Å (6 O), In at 2.25 Å (5 O)", "Bader_charge_e": 0.58}]}, "search": "16 relaxations at neighbouring places, 35 NEBs and 37 saddles", "hops": [{"hop": "the proton moves to another O", "saddles_on_the_way": 2, "H_moves_Å": [2.51], "film's_change": {"furthest_move": "Ga by 0.76 Å", "move_over_0.5_Å": "1 Ga", "bonds_broken": "1 Ga–O", "bonds_made": "1 Ga–O and 1 Zn–O"}, "saddle": {"its_unstable_mode_moves_most": "H", "hydrogen": [{"nearest_O_Å": 1.211, "next_O_Å": 1.25, "between_those_O_Å": 2.46, "nearest_O's_metals": "Ga at 1.83 Å (5 O), In at 2.21 Å (6 O)", "Bader_charge_e": 0.6}], "atoms_within_3.5_Å_of_the_moving_H_xyz": "H 0.00 0.00 0.00; O -0.80 0.89 0.20; O 0.79 -0.93 -0.27; Ga 0.35 -1.95 1.29; In -0.75 1.22 -1.98; Ga -2.04 0.29 1.41; O -1.48 -1.78 1.08; O 1.35 1.73 -1.33; In 2.56 0.20 -0.49; O -1.34 -0.76 -2.30; O 0.97 -0.94 2.69; In -2.45 -1.95 -0.78; O 2.79 1.12 1.48; Ga 0.82 3.30 -0.65", "imaginary_wavenumber_cm⁻¹": 858}, "end": {"hydrogen_is": "a hydroxyl", "hydrogen": [{"nearest_O_Å": 0.975, "next_O_Å": 1.94, "between_those_O_Å": 2.65, "nearest_O's_metals": "Ga at 1.90 Å (5 O), In at 2.32 Å (6 O), In at 2.55 Å (6 O)", "Bader_charge_e": 0.61}]}, "end_over_the_start_eV": {"r²SCAN": 0.15, "HSE06": 0.2, "DD-PBE0": 0.23, "HISS": 0.31, "HSE06, relaxed": 0.2}, "barrier_eV": {"r²SCAN": 0.7, "HSE06": 0.8, "DD-PBE0": 0.85, "HISS": 1.02, "HSE06, relaxed": 0.8}, "barrier's_range_across_methods": {"eV": 0.32, "percent_of_their_mean": 38}, "zero-point_change_eV": -0.15, "rates": {"100 °C": {"prefactor_THz": 1800.0, "log10_of_the_rate_per_second": {"r²SCAN": 5.8, "HSE06": 4.4, "DD-PBE0": 3.8, "HISS": 1.5, "HSE06, relaxed": 4.5}, "range_in_decades": 4.3, "H's_rate_over_D's": 4.6}, "250 °C": {"prefactor_THz": 460.0, "log10_of_the_rate_per_second": {"r²SCAN": 7.9, "HSE06": 6.9, "DD-PBE0": 6.5, "HISS": 4.8, "HSE06, relaxed": 7.0}, "range_in_decades": 3.1, "H's_rate_over_D's": 3.0}, "400 °C": {"prefactor_THz": 230.0, "log10_of_the_rate_per_second": {"r²SCAN": 9.1, "HSE06": 8.4, "DD-PBE0": 8.0, "HISS": 6.7, "HSE06, relaxed": 8.4}, "range_in_decades": 2.4, "H's_rate_over_D's": 2.4}}}, {"hop": "the proton moves to another O", "saddles_on_the_way": 1, "H_moves_Å": [1.83], "film's_change": {"furthest_move": "O by 1.26 Å", "move_over_0.5_Å": "6 O, 1 In and 2 Ga", "bonds_broken": "3 In–O and 1 Zn–O", "bonds_made": "1 In–O, 5 Ga–O and 1 Zn–O"}, "saddle": {"its_unstable_mode_moves_most": "H", "hydrogen": [{"nearest_O_Å": 1.189, "next_O_Å": 1.23, "between_those_O_Å": 2.41, "nearest_O's_metals": "Ga at 1.82 Å (4 O), In at 2.01 Å (5 O)", "Bader_charge_e": 0.62}], "atoms_within_3.5_Å_of_the_moving_H_xyz": "H 0.00 0.00 0.00; O 0.14 -0.45 -1.09; O 0.03 0.54 1.11; Ga 1.81 0.22 -1.43; In -1.76 -0.58 -1.74; Ga 1.65 -0.76 1.80; O 2.50 -0.50 0.13; In 1.26 2.25 0.97; Ga -1.02 -0.01 2.67; O 1.69 2.06 -1.23; O 0.14 -1.47 2.66; O -2.77 1.11 -0.91; O -2.83 -1.56 -0.29", "imaginary_wavenumber_cm⁻¹": 492}, "end": {"hydrogen_is": "a hydroxyl", "hydrogen": [{"nearest_O_Å": 1.026, "next_O_Å": 1.55, "between_those_O_Å": 2.56, "nearest_O's_metals": "Ga at 1.85 Å (4 O), In at 2.05 Å (5 O)", "Bader_charge_e": 0.63}]}, "end_over_the_start_eV": {"r²SCAN": 0.61, "HSE06": 0.54, "DD-PBE0": 0.54, "HISS": 0.61, "HSE06, relaxed": 0.54}, "barrier_eV": {"r²SCAN": 0.84, "HSE06": 0.8, "DD-PBE0": 0.81, "HISS": 0.91, "HSE06, relaxed": 0.8}, "barrier's_range_across_methods": {"eV": 0.11, "percent_of_their_mean": 13}, "zero-point_change_eV": -0.12, "rates": {"100 °C": {"prefactor_THz": 210.0, "log10_of_the_rate_per_second": {"r²SCAN": 3.0, "HSE06": 3.5, "DD-PBE0": 3.3, "HISS": 2.0, "HSE06, relaxed": 3.5}, "range_in_decades": 1.5, "H's_rate_over_D's": 3.5}, "250 °C": {"prefactor_THz": 73.0, "log10_of_the_rate_per_second": {"r²SCAN": 5.8, "HSE06": 6.2, "DD-PBE0": 6.0, "HISS": 5.1, "HSE06, relaxed": 6.1}, "range_in_decades": 1.1, "H's_rate_over_D's": 2.5}, "400 °C": {"prefactor_THz": 42.0, "log10_of_the_rate_per_second": {"r²SCAN": 7.3, "HSE06": 7.6, "DD-PBE0": 7.5, "HISS": 6.8, "HSE06, relaxed": 7.6}, "range_in_decades": 0.8, "H's_rate_over_D's": 2.1}}}, {"hop": "the proton moves to another O", "saddles_on_the_way": 2, "H_moves_Å": [2.41], "film's_change": {"furthest_move": "O by 1.03 Å", "move_over_0.5_Å": "3 O, 1 In and 2 Ga", "bonds_broken": "2 In–O and 1 Zn–O", "bonds_made": "1 In–O and 4 Ga–O"}, "saddle": {"its_unstable_mode_moves_most": "H", "hydrogen": [{"nearest_O_Å": 1.234, "next_O_Å": 1.28, "between_those_O_Å": 2.51, "nearest_O's_metals": "In at 2.11 Å (5 O), In at 2.22 Å (6 O), In at 2.49 Å (6 O)", "Bader_charge_e": 0.59}], "atoms_within_3.5_Å_of_the_moving_H_xyz": "H 0.00 0.00 0.00; O -0.94 -0.67 -0.44; O 0.90 0.78 0.46; Ga 0.05 0.50 2.28; In -0.50 0.08 -2.37; O -1.67 1.04 1.83; In -2.63 0.70 0.02; O 1.36 -0.87 2.32; O -1.58 1.76 -1.58; Ga 2.63 -0.25 1.11; O 1.46 -0.17 -2.96; O 1.34 -2.85 -1.42", "imaginary_wavenumber_cm⁻¹": 1198}, "end": {"hydrogen_is": "a hydroxyl", "hydrogen": [{"nearest_O_Å": 0.975, "next_O_Å": 2.3, "between_those_O_Å": 3.26, "nearest_O's_metals": "In at 2.18 Å (5 O), In at 2.30 Å (6 O), In at 2.38 Å (6 O)", "Bader_charge_e": 0.59}]}, "end_over_the_start_eV": {"r²SCAN": 0.45, "HSE06": 0.56, "DD-PBE0": 0.61, "HISS": 0.82, "HSE06, relaxed": 0.53}, "barrier_eV": {"r²SCAN": 1.08, "HSE06": 1.26, "DD-PBE0": 1.35, "HISS": 1.66, "HSE06, relaxed": 1.25}, "barrier's_range_across_methods": {"eV": 0.58, "percent_of_their_mean": 44}, "zero-point_change_eV": -0.21, "rates": {"100 °C": {"prefactor_THz": 65000.0, "log10_of_the_rate_per_second": {"r²SCAN": 2.2, "HSE06": -0.2, "DD-PBE0": -1.4, "HISS": -5.6, "HSE06, relaxed": -0.1}, "range_in_decades": 7.9, "H's_rate_over_D's": 7.1}, "250 °C": {"prefactor_THz": 8400.0, "log10_of_the_rate_per_second": {"r²SCAN": 5.5, "HSE06": 3.8, "DD-PBE0": 2.9, "HISS": -0.1, "HSE06, relaxed": 3.9}, "range_in_decades": 5.6, "H's_rate_over_D's": 3.6}, "400 °C": {"prefactor_THz": 3300.0, "log10_of_the_rate_per_second": {"r²SCAN": 7.4, "HSE06": 6.1, "DD-PBE0": 5.4, "HISS": 3.1, "HSE06, relaxed": 6.2}, "range_in_decades": 4.4, "H's_rate_over_D's": 2.6}}, "notes": ["Its prefactor is unusually large, as the modes are much softer at the saddle. The harmonic rate may be too high, or another of its saddles may limit it."]}]}, {"charge": "−1", "start": {"hydrogen_is": "H on metal", "hydrogen": [{"nearest_O_Å": 2.326, "its_metals": "Zn at 1.61 Å (3 O), In at 1.92 Å (5 O)", "Bader_charge_e": -0.45}]}, "search": "22 relaxations at neighbouring places, 14 NEBs and 20 saddles", "ionising": "It can give electrons to the conduction band, as it becomes a hydroxyl. In r²SCAN the lowest such way found has its top 0.94 eV over the start. That is only an upper bound, and has no rate, since the band lies well over its true edge at this k-point.", "hops": [{"hop": "from H on metal to a hydroxyl", "saddles_on_the_way": 1, "H_moves_Å": [1.22], "film's_change": {"furthest_move": "Zn by 0.30 Å"}, "saddle": {"its_unstable_mode_moves_most": "H", "hydrogen": [{"nearest_O_Å": 1.285, "next_O_Å": 2.8, "between_those_O_Å": 3.23, "nearest_O's_metals": "Ga at 1.88 Å (4 O), In at 2.16 Å (6 O), In at 2.38 Å (5 O)", "Bader_charge_e": 0.01}], "atoms_within_3.5_Å_of_the_moving_H_xyz": "H 0.00 0.00 0.00; O -0.86 0.77 -0.57; Zn 1.06 0.00 1.50; In 1.31 -1.49 -1.10; Ga -1.67 -0.51 -1.66; In 0.74 1.88 -1.50; O -0.16 1.11 2.57; O 1.85 2.11 0.30; O 1.97 0.29 -2.26; O -0.35 -1.37 -2.67; In -1.25 -2.46 1.32; O -2.52 -1.65 -0.52; O 0.09 -3.06 -0.24; In -1.79 2.49 0.78; O 0.46 -1.95 2.52; O -2.31 -0.89 2.11; O 2.67 -2.04 0.48", "imaginary_wavenumber_cm⁻¹": 1270}, "end": {"hydrogen_is": "a hydroxyl", "hydrogen": [{"nearest_O_Å": 1.002, "next_O_Å": 2.67, "between_those_O_Å": 3.25, "nearest_O's_metals": "Ga at 1.91 Å (4 O), In at 2.19 Å (6 O), In at 2.55 Å (6 O)", "Bader_charge_e": 0.45}], "trapped_electrons": {"of_the_highest_filled_level": "Zn with 3 O has 13% (and gains 0.42 e), In with 5 O has 10% (and gains 0.37 e)", "closest_of_those_metals": "Zn–In at 3.04 Å, against 3.36 in the perfect film"}}, "end_over_the_start_eV": {"r²SCAN": 0.73, "HSE06": 0.8, "DD-PBE0": 0.92, "HISS": 1.23, "HSE06, relaxed": 0.73}, "barrier_eV": {"r²SCAN": 0.94, "HSE06": 1.01, "DD-PBE0": 1.09, "HISS": 1.34, "HSE06, relaxed": 1.0}, "barrier's_range_across_methods": {"eV": 0.4, "percent_of_their_mean": 37}, "zero-point_change_eV": -0.11, "rates": {"100 °C": {"prefactor_THz": 1100.0, "log10_of_the_rate_per_second": {"HSE06": 1.3, "DD-PBE0": 0.3, "HISS": -3.1, "HSE06, relaxed": 1.5}, "range_in_decades": 4.5, "H's_rate_over_D's": 2.8}, "250 °C": {"prefactor_THz": 400.0, "log10_of_the_rate_per_second": {"HSE06": 4.8, "DD-PBE0": 4.1, "HISS": 1.7, "HSE06, relaxed": 4.9}, "range_in_decades": 3.2, "H's_rate_over_D's": 2.1}, "400 °C": {"prefactor_THz": 260.0, "log10_of_the_rate_per_second": {"HSE06": 6.8, "DD-PBE0": 6.2, "HISS": 4.4, "HSE06, relaxed": 6.9}, "range_in_decades": 2.5, "H's_rate_over_D's": 1.8}}, "notes": ["At the saddle, in r²SCAN, the highest filled level lies over the conduction edge or within 0.3 eV of it, so in a larger cell the band may take its electrons.", "At the end, in r²SCAN, HSE06 and HISS, the highest filled level lies over the conduction edge or within 0.3 eV of it, so in a larger cell the band may take its electrons."]}, {"hop": "H moves among the metals", "saddles_on_the_way": 2, "H_moves_Å": [5.51], "film's_change": {"furthest_move": "O by 1.29 Å", "move_over_0.5_Å": "4 O, 1 In and 1 Zn", "bonds_broken": "3 In–O", "bonds_made": "1 In–O and 3 Zn–O"}, "saddle": {"its_unstable_mode_moves_most": "H", "hydrogen": [{"nearest_O_Å": 2.34, "its_metals": "Ga at 1.89 Å (4 O)", "Bader_charge_e": -0.48}], "atoms_within_3.5_Å_of_the_moving_H_xyz": "H 0.00 0.00 0.00; Ga 0.20 1.56 1.05; O 1.62 0.42 1.63; O -0.95 -1.91 1.06; O -1.57 0.29 -1.79; In 0.79 -2.32 -0.42; O 1.02 2.24 -0.58; Ga 0.55 -1.12 2.43; In -2.21 -1.51 -0.64; O -1.65 1.98 1.00; In -0.05 1.56 -2.48; O -0.75 0.23 2.96; Ga 2.95 0.95 0.45; O 1.45 -1.56 -2.32; O 1.70 -2.27 1.39; O -0.81 -2.70 -1.68; Zn -2.53 0.32 2.10; In -2.76 1.80 -0.79", "imaginary_wavenumber_cm⁻¹": 391}, "end": {"hydrogen_is": "H on metal", "hydrogen": [{"nearest_O_Å": 2.342, "its_metals": "Ga at 1.85 Å (4 O), In at 1.90 Å (4 O)", "Bader_charge_e": -0.47}]}, "end_over_the_start_eV": {"r²SCAN": -0.25, "HSE06": -0.2, "DD-PBE0": -0.16, "HISS": -0.06}, "barrier_eV": {"r²SCAN": 1.32, "HSE06": 1.47, "DD-PBE0": 1.55, "HISS": 1.84, "HSE06, relaxed": 1.47}, "barrier's_range_across_methods": {"eV": 0.52, "percent_of_their_mean": 34}, "zero-point_change_eV": -0.18, "rates": {"100 °C": {"prefactor_THz": 16000.0, "log10_of_the_rate_per_second": {"r²SCAN": -1.6, "HSE06": -3.6, "DD-PBE0": -4.7, "HISS": -8.7, "HSE06, relaxed": -3.7}, "range_in_decades": 7.1, "H's_rate_over_D's": 2.0}, "250 °C": {"prefactor_THz": 6200.0, "log10_of_the_rate_per_second": {"r²SCAN": 3.1, "HSE06": 1.6, "DD-PBE0": 0.9, "HISS": -2.0, "HSE06, relaxed": 1.6}, "range_in_decades": 5.0, "H's_rate_over_D's": 1.6}, "400 °C": {"prefactor_THz": 4100.0, "log10_of_the_rate_per_second": {"r²SCAN": 5.7, "HSE06": 4.6, "DD-PBE0": 4.0, "HISS": 1.8, "HSE06, relaxed": 4.6}, "range_in_decades": 3.9, "H's_rate_over_D's": 1.5}}, "notes": ["At the end, relaxing in HSE06 led to another structure, with a move of 1.0 Å, so that has no value.", "Its prefactor is unusually large, as the modes are much softer at the saddle. The harmonic rate may be too high, or another of its saddles may limit it."]}]}], "note_on_the_runs": "A run of rough relaxations has up to four, with the time of all and the steps of the longest.", "run_times": ["rough r²SCAN relaxations of a search, in our DFT code, 10 runs (172 atoms): 110 to 509 s each on 8 vCPUs (AMD EPYC).", "rough r²SCAN bands, with their saddles and descents, in our DFT code, 49 runs (172 atoms): 148 to 2,480 s each on 8 vCPUs (AMD EPYC, Intel Xeon).", "r²SCAN saddle search and single point, in our DFT code, 6 runs (172 atoms): 258 to 439 s each on 8 vCPUs (AMD EPYC, Intel Xeon).", "single points in HSE06, DD-PBE0, HISS, with the search for lower states, in our DFT code, 10 runs (172 atoms): 37 to 105 s each on one H200.", "HSE06 saddle search and single point, in our DFT code, 5 runs (172 atoms): 30 to 40 s each on one H200.", "r²SCAN relaxation and single point, in our DFT code, 5 runs (172 atoms): 206 to 348 s each on 8 vCPUs (AMD EPYC).", "HSE06 relaxation and single point, in our DFT code, 5 runs (172 atoms): 23 to 33 s each on one H200.", "the whole cell's rough r²SCAN force constants, by finite differences, in our DFT code, 7 runs (172 atoms): 183 to 232 s each on one H200."]}